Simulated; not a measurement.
{"formula": "C4H12Br4PtS2", "space_group": "P2_1/c", "property": "electric field gradients and quadrupole couplings", "method": {"name": "r²SCAN+rVV10", "program": "dft", "known_error": "In our tests on 74 crystals, 83 quadrupole couplings of various elements lay typically 10% from the measured ones, and within 25% four times in five, though small ones can be far off."}, "notes": ["The gradients are for atoms at rest. Vzz is the tensor's principal value of largest size. A coupling is the size of eQVzz/h, for the isotope's tabulated quadrupole moment Q (Stone, IAEA, INDC(NDS)-0833, 2021). A site's number counts its element's sites in the structure's order.", "Spin–orbit coupling is left out, which can move the gradients at and beside Pt. In our tests it moved some heavy elements' by next to nothing, and Bi's in Bi₂Se₃ by over half.", "Our tests had no ²H. Where water or a CH₃, NH₃ or NH₄ group turns, a measured coupling is an average, and can be far smaller."], "caution": "The crystal's structure or ground state is in some doubt; see the notes after the results.", "structure": {"cell": {"a": 7.199, "b": 7.057, "c": 13.12, "beta": 111.14}, "sites": [["Pt", "2a", 0, 0, 0], ["C", "4e", 0.2721, 0.2225, 0.3938], ["C", "4e", 0.298, 0.1147, 0.5975], ["H", "4e", 0.1814, 0.2211, 0.8143], ["H", "4e", 0.2292, 0.1104, 0.6589], ["H", "4e", 0.3196, 0.0793, 0.3834], ["H", "4e", 0.3351, 0.5293, 0.0812], ["H", "4e", 0.3984, 0.1858, 0.9351], ["H", "4e", 0.4273, 0.2076, 0.6226], ["S", "4e", 0.1148, 0.1967, 0.472], ["Br", "4e", 0.1522, 0.6784, 0.385], ["Br", "4e", 0.2957, 0.5764, 0.6649]], "relaxed_in": "r²SCAN+rVV10", "starting_structure": "a measured one from the Crystallography Open Database"}, "values": {"sites": {"Pt": {"Vzz_1e21_V_per_m2": null}, "C1": {"Vzz_1e21_V_per_m2": 3.14, "asymmetry": 0.1}, "C2": {"Vzz_1e21_V_per_m2": 3.15, "asymmetry": 0.06}, "H1": {"Vzz_1e21_V_per_m2": 2.79, "asymmetry": 0.06, "isotope": "2H", "quadrupole_coupling_size_MHz": 0.193, "highest_NQR_line_MHz": 0.148}, "H2": {"Vzz_1e21_V_per_m2": 2.82, "asymmetry": 0.04, "isotope": "2H", "quadrupole_coupling_size_MHz": 0.195, "highest_NQR_line_MHz": 0.148}, "H3": {"Vzz_1e21_V_per_m2": 2.76, "asymmetry": 0.04, "isotope": "2H", "quadrupole_coupling_size_MHz": 0.191, "highest_NQR_line_MHz": 0.145}, "H4": {"Vzz_1e21_V_per_m2": 2.71, "asymmetry": 0.04, "isotope": "2H", "quadrupole_coupling_size_MHz": 0.188, "highest_NQR_line_MHz": 0.143}, "H5": {"Vzz_1e21_V_per_m2": 2.75, "asymmetry": 0.04, "isotope": "2H", "quadrupole_coupling_size_MHz": 0.19, "highest_NQR_line_MHz": 0.144}, "H6": {"Vzz_1e21_V_per_m2": 2.75, "asymmetry": 0.05, "isotope": "2H", "quadrupole_coupling_size_MHz": 0.19, "highest_NQR_line_MHz": 0.145}, "S": {"Vzz_1e21_V_per_m2": -17.1, "asymmetry": 0.36, "isotope": "33S", "quadrupole_coupling_size_MHz": 28.7, "highest_NQR_line_MHz": 14.7}, "Br1": {"Vzz_1e21_V_per_m2": 60.6, "asymmetry": 0.03, "Vzz_axis": "towards a neighbouring Pt", "isotope": "79Br", "quadrupole_coupling_size_MHz": 452, "highest_NQR_line_MHz": 226}, "Br2": {"Vzz_1e21_V_per_m2": 60.3, "asymmetry": 0.08, "Vzz_axis": "towards a neighbouring Pt", "isotope": "79Br", "quadrupole_coupling_size_MHz": 450, "highest_NQR_line_MHz": 225}}}, "ground_state": {"method": "r²SCAN+rVV10", "program": "dft", "energy_above_hull_meV_per_atom": 0, "magnetic_order": "none"}, "notes_on_the_results": {"notes": ["In 10²¹ V/m², Vzz comes out as −13.2 (asymmetry 0.29) at Pt. That isn't given as a value, since it's what is left of large parts that cancel, on which our codes have disagreed.", "By Löwdin's projections, Br1's p orbital along the axis of Vzz holds 1.46 electrons, and the two across it 1.96 each on average; Br2's p orbital along the axis of Vzz holds 1.46 electrons, and the two across it 1.96 each on average. These counts move charge from anions to cations, so they compare only between sites with like neighbours, and to about 0.03 electron. In our tests such counts followed large changes of a gradient, but not always those of about 10%.", "The remaining notes are on the crystal's structure and ground state.", "In our tests on crystals of molecules, so narrow a gap in r²SCAN+rVV10 was typically 25 to 40% narrower than HSE06's."]}, "run_times": {"this_property": ["r²SCAN+rVV10 single point with electric field gradients (46 atoms, 72 k-points): 16 s on 16 vCPUs (AMD EPYC).", "r²SCAN+rVV10 single point (46 atoms, 72 k-points): 29 s on 16 vCPUs (AMD EPYC).", "Together these used 12 vCPU-minutes."]}}